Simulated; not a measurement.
{"formula": "CeOSe", "space_group": "P4/nmm", "property": "electric field gradients and quadrupole couplings", "method": {"name": "r²SCAN", "program": "dft", "known_error": "In our tests on 74 crystals, 83 quadrupole couplings of various elements lay typically 10% from the measured ones, and within 25% four times in five, though small ones can be far off."}, "notes": ["The gradients are for atoms at rest. Vzz is the tensor's principal value of largest size. A coupling is the size of eQVzz/h, for the isotope's tabulated quadrupole moment Q (Stone, IAEA, INDC(NDS)-0833, 2021).", "Spin–orbit coupling is left out, which can move the gradients at and beside Ce. In our tests it moved some heavy elements' by next to nothing, and Bi's in Bi₂Se₃ by over half."], "caution": "The crystal's structure or ground state is in some doubt; see the notes after the results.", "values": {"sites": {"Ce": {"Vzz_1e21_V_per_m2": null}, "O": {"Vzz_1e21_V_per_m2": 0.45, "asymmetry": 0.0, "Vzz_axis": "along c", "isotope": "17O", "quadrupole_coupling_size_MHz": 0.277, "highest_NQR_line_MHz": 0.083}, "Se": {"Vzz_1e21_V_per_m2": -3.14, "asymmetry": 0.0}}}, "structure": {"origin_choice": 2, "cell": {"a": 3.941, "c": 7.012}, "sites": [["Ce", "2c", 0.25, 0.25, 0.1801], ["O", "2a", 0.75, 0.25, 0], ["Se", "2c", 0.25, 0.25, 0.6334]], "relaxed_in": "r²SCAN", "starting_structure": "a calculated one from the Alexandria database"}, "ground_state": {"method": "r²SCAN", "program": "dft", "energy_above_hull_meV_per_atom": 0, "magnetic_order": "none"}, "notes_on_the_results": {"notes": ["In 10²¹ V/m², Vzz comes out as +4.57 (asymmetry 0.00) at Ce. That isn't given as a value, since the f shell may be partly filled, and this calculation can't be relied on for which of its orbitals are filled.", "By Löwdin's projections, O's p orbital along the axis of Vzz holds 1.60 electrons, and the two across it 1.60 each on average. These counts move charge from anions to cations, so they compare only between sites with like neighbours, and to about 0.03 electron. In our tests an imbalance of under 0.2 electron followed the gradient poorly.", "The remaining notes are on the crystal's structure and ground state.", "In r²SCAN, a gap as narrow as this crystal's is often half the real one, or less."]}, "run_times": {"this_property": ["r²SCAN single point with electric field gradients (6 atoms, 384 k-points): 18 s on 4 vCPUs (Intel Xeon).", "r²SCAN single point (6 atoms, 384 k-points): 22 s on 4 vCPUs (Intel Xeon).", "Together these used 2.7 vCPU-minutes."]}}